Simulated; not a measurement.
{"formula": "Pt4AuSe8", "space_group": "F-43m", "property": "orbital make-up of the electronic states", "method": {"name": "r²SCAN, with Löwdin's projections of the states", "program": "our DFT code", "known_error": "In our tests on 61 crystals, our DFT code and VASP agreed within 0.05 eV on a centre and 1 point on a share nine times in ten, but another choice of orbitals often changes a share by 10 to 60% of itself, and typically moves a centre by 0.1 eV, or by 0.3 for an early metal's d and 0.7 for a metal's p."}, "notes": ["Our DFT code projects the states on free atoms' orbitals, made orthogonal by Löwdin's method, and our own script averages over energy, so counts and shares are approximate.", "A shell's centre is the mean energy of the middle 80% of its filled states, over all its element's atoms, and its marks are the means around their 10% and 90% points. Its count includes its share of the bonds, so a formally empty shell has one too.", "Energies are from the Fermi level, and states are counted down to −12 eV, or −17 for Se 4p. A shell may have gaps between its marks, so its centre is a mean and needn't be a level. Weight in a distant band can pull a mark far out, and the centre too.", "Densities of states are of both spins, and are converged to about 5%, except beside narrow peaks and in dips. Those at the Fermi level are averaged over about 0.1 eV, so beside a steep edge they take in its tail.", "The rest of the states lies in shells that aren't named, such as most elements' outer s, or in no orbital, as between the atoms. Most metals' empty p shells aren't projected on, so their neighbours' counts and shares take in part of that weight.", "These states are calculated without spin–orbit coupling, which would split Au 5d, Pt 5d and Se 4p."], "structure": {"cell": {"a": 10.621}, "sites": [["Pt", "16e", 0.3775, 0.3775, 0.3775], ["Au", "4a", 0, 0, 0], ["Se", "16e", 0.1392, 0.1392, 0.1392], ["Se", "16e", 0.6136, 0.6136, 0.6136]], "relaxed_in": "r²SCAN", "starting_structure": "a calculated one from the Alexandria database"}, "values": {"filled_shells": {"Pt 5d": {"electrons_per_atom": 8.5, "centre_eV": -4.66, "lower_mark_eV": -6.6, "upper_mark_eV": -2.6}, "Au 5d": {"electrons_per_atom": 9.6, "centre_eV": -4.5, "lower_mark_eV": -6.3, "upper_mark_eV": -2.4}, "Se 4p": {"electrons_per_atom": 4.3, "centre_eV": -4.4, "lower_mark_eV": -7.1, "upper_mark_eV": -1.6}}, "states_at_the_fermi_level_per_eV_per_atom": 0.41, "mean_states_per_eV_per_atom_in_ranges_from_the_fermi_level": {"−1.5 to 0 eV": 0.26, "−0.3 to 0 eV": 0.2, "0 to 0.3 eV": 0.56, "0 to 1.5 eV": 0.76}, "shares_at_the_fermi_level_percent": {"Se 4p": 55, "Pt 5d": 33, "Au 5d": 1, "the rest": 11}, "states_at_the_fermi_level_per_eV_per_atom_of_its_element": {"Pt 5d": 0.45, "Au 5d": 0.064, "Se 4p": 0.37}}, "ground_state": {"method": "r²SCAN", "program": "our DFT code", "energy_above_hull_meV_per_atom": 58, "magnetic_order": "none"}, "notes_on_the_results": {"notes": ["Within 1.5 eV of the Fermi level the density of states, per eV and atom and averaged over about 0.1 eV, is highest (1.10) at +0.90 eV. It stays above half of that from +0.68 to +1.48 eV. Within 1.5 eV of the Fermi level it is lowest (0.010) at −0.75 eV."]}, "run_times": {"this_property": ["Our DFT code, r²SCAN single point with density of states (13 atoms, 6×6×6 k-mesh, 11×11×11 k-mesh for the density of states): 36 s on 16 vCPUs (Intel Xeon)."]}}